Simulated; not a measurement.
{"formula": "Mn4Al11", "space_group": "P-1", "property": "phonon spectrum", "method": {"name": "harmonic phonons by finite displacements in r²SCAN", "program": "The DFT code for the forces and phonopy 4.13 for the interpolation, with our own scripts for the force constants and sums", "known_error": "In our tests on crystals that r²SCAN makes magnetic metals, the highest optical frequency at Γ, without any longitudinal shift, was typically 4% from the measured one and at worst 19% (12 crystals), but it gave a stable ferromagnet (hcp Co) a large imaginary mode in two programs."}, "notes": ["The force constants are from frozen waves at 8 distinct wavevectors, on a superlattice that is at least 10 Å across. The softest waves were calculated again with more k-points.", "The electrons are smeared by 0.15 eV, which weakens any anomaly that comes from the Fermi surface.", "The sums over the modes are given whether or not the crystal survives to each temperature, and leave out anharmonicity, thermal expansion, the electrons' part and the spins' part.", "The forces are those of its calculated ferrimagnetic order at 0 K.", "The k-points can move a metal's low modes far: in our tests a denser mesh raised one by half in one metal, and made a large imaginary one real in another.", "An instability that the Fermi surface causes between the calculated wavevectors could be missed, as could a weak one to a uniform strain.", "The Debye temperature is that of a Debye spectrum with the same mean frequency, and can lie far from the usual one, which rests on the sound waves.", "The dispersion's lines are in the reciprocal axes of the conventional cell, and run from Γ up to the wave that doubles the primitive cell. A point with * is interpolated, which is least sure for the lowest branches, and can make a real mode imaginary.", "Wavevectors q are in the reciprocal axes of the conventional cell.", "The remaining notes are on the crystal's structure and ground state.", "r²SCAN can give a metal moments that are too large, or that the real one lacks, and can choose the wrong order."], "values": {"has_imaginary_modes": false, "highest_frequency_cm-1": 433, "optical_frequencies_at_gamma_cm-1": [83, 111, 132, 133, 135, 155, 178, 183, 184, 193, 201, 211, 224, 235, 238, 244, 245, 251, 257, 259, 265, 272, 282, 284, 292, 296, 302, 309, 313, 322, 326, 330, 347, 355, 367, 370, 395, 406, 406, 415, 430, 431], "frequencies_at_zone_boundary_cm-1": {"q = (0, 1/2, 0)": [48, 108, 127, 133, 147, 148, 161, 168, 169, 188, 191, 195, 203, 216, 220, 223, 225, 230, 232, 247, 251, 255, 255, 260, 262, 277, 287, 289, 297, 297, 309, 317, 318, 328, 329, 336, 341, 356, 356, 376, 392, 397, 408, 419, 422], "q = (0, 1/2, 1/2)": [71, 104, 120, 134, 143, 143, 166, 178, 180, 182, 190, 200, 203, 203, 209, 219, 221, 222, 236, 250, 250, 258, 260, 262, 275, 278, 285, 288, 297, 299, 302, 317, 326, 327, 333, 335, 337, 356, 366, 373, 391, 396, 408, 416, 424], "q = (0, 0, 1/2)": [76, 76, 77, 83, 103, 117, 128, 138, 148, 152, 170, 183, 191, 213, 215, 229, 232, 237, 238, 238, 243, 253, 258, 272, 274, 276, 288, 296, 301, 302, 305, 314, 327, 333, 335, 339, 365, 372, 374, 391, 398, 406, 416, 427, 432], "q = (1/2, 0, 1/2)": [98, 116, 122, 136, 149, 156, 158, 165, 173, 182, 192, 193, 201, 206, 216, 216, 223, 226, 230, 236, 249, 253, 263, 263, 271, 271, 277, 280, 294, 295, 299, 309, 316, 322, 328, 337, 343, 368, 376, 396, 399, 401, 406, 421, 431], "q = (1/2, 1/2, 0)": [101, 143, 144, 159, 167, 168, 183, 186, 189, 194, 198, 200, 203, 205, 214, 217, 226, 229, 230, 234, 237, 244, 248, 254, 258, 264, 281, 286, 290, 294, 300, 313, 327, 330, 331, 336, 346, 351, 362, 381, 388, 393, 393, 400, 407], "q = (1/2, 1/2, 1/2)": [102, 136, 144, 161, 168, 175, 177, 179, 182, 196, 198, 205, 207, 211, 219, 223, 226, 230, 232, 234, 236, 246, 255, 260, 264, 273, 273, 279, 279, 293, 303, 308, 316, 326, 335, 336, 344, 350, 361, 384, 387, 393, 397, 403, 411], "q = (1/2, 0, 0)": [102, 112, 124, 130, 135, 140, 150, 184, 186, 190, 193, 196, 204, 209, 210, 215, 217, 225, 231, 241, 242, 253, 254, 260, 263, 271, 275, 276, 282, 308, 314, 318, 319, 328, 335, 342, 350, 358, 376, 385, 397, 398, 409, 420, 433]}, "dispersion_cm-1": {"(ζ, 0, 0)": {"ζ = 0": [0, 0, 0, 83, 111, 132, 133, 135, 155, 178, 183, 184, 193, 201, 211, 224, 235, 237, 244, 245, 251, 257, 259, 265, 272, 282, 284, 292, 296, 302, 309, 313, 322, 326, 330, 347, 355, 367, 370, 395, 406, 406, 415, 430, 431], "ζ = 1/4*": [69, 72, 101, 111, 122, 134, 142, 161, 169, 176, 184, 189, 196, 202, 212, 219, 229, 235, 239, 242, 245, 254, 256, 266, 268, 276, 283, 285, 293, 302, 308, 317, 319, 329, 338, 344, 352, 360, 379, 384, 398, 406, 411, 425, 433], "ζ = 1/2": [102, 112, 124, 130, 135, 140, 150, 184, 186, 190, 193, 196, 204, 209, 210, 215, 217, 225, 231, 241, 242, 253, 254, 260, 263, 271, 275, 276, 282, 308, 314, 318, 319, 328, 335, 342, 350, 358, 376, 385, 397, 398, 409, 420, 433]}, "(0, ζ, 0)": {"ζ = 0": [0, 0, 0, 83, 111, 132, 133, 135, 155, 178, 183, 184, 193, 201, 211, 224, 235, 237, 244, 245, 251, 257, 259, 265, 272, 282, 284, 292, 296, 302, 309, 313, 322, 326, 330, 347, 355, 367, 370, 395, 406, 406, 415, 430, 431], "ζ = 1/4*": [50, 70, 84, 118, 130, 139, 149, 164, 165, 173, 184, 188, 194, 200, 208, 222, 230, 234, 240, 244, 251, 253, 261, 270, 274, 277, 283, 293, 298, 301, 304, 319, 321, 325, 327, 336, 355, 366, 367, 385, 392, 405, 413, 420, 428], "ζ = 1/2": [48, 108, 127, 133, 147, 148, 161, 168, 169, 188, 191, 195, 203, 216, 220, 223, 225, 230, 232, 247, 251, 255, 255, 260, 262, 277, 287, 289, 297, 297, 309, 317, 318, 328, 329, 336, 341, 356, 356, 376, 392, 397, 408, 419, 422]}, "(0, 0, ζ)": {"ζ = 0": [0, 0, 0, 83, 111, 132, 133, 135, 155, 178, 183, 184, 193, 201, 211, 224, 235, 237, 244, 245, 251, 257, 259, 265, 272, 282, 284, 292, 296, 302, 309, 313, 322, 326, 330, 347, 355, 367, 370, 395, 406, 406, 415, 430, 431], "ζ = 1/4*": [40, 43, 66, 88, 105, 122, 124, 134, 153, 175, 182, 185, 191, 206, 213, 226, 231, 233, 238, 247, 251, 253, 260, 266, 271, 277, 292, 295, 297, 300, 307, 316, 323, 328, 335, 343, 360, 368, 373, 393, 402, 407, 415, 429, 431], "ζ = 1/2": [76, 76, 77, 83, 103, 117, 128, 138, 148, 152, 170, 183, 191, 213, 215, 229, 232, 237, 238, 238, 243, 253, 258, 272, 274, 276, 288, 296, 301, 302, 305, 314, 327, 333, 335, 339, 365, 372, 374, 391, 398, 406, 416, 427, 432]}}, "density_of_states": {"bin_width_cm-1": 25, "percent_of_modes": [0, 0, 1, 2, 3, 5, 7, 9, 9, 10, 10, 9, 7, 9, 5, 6, 7, 1]}, "mean_frequency_cm-1": 260, "mean_frequency_by_element_cm-1": {"Mn": 225, "Al": 273}, "debye_temperature_of_the_mean_frequency_K": 499, "widest_gap_cm-1": 0, "zero_point_energy_meV_per_atom": 48.4, "vibrational_free_energy_meV_per_atom": {"50 K": 48, "100 K": 47, "200 K": 37, "298 K": 18, "600 K": -81, "1000 K": -271}, "vibrational_entropy_J_per_K_mol_atoms": {"50 K": 0.8, "100 K": 4.7, "200 K": 14.7, "298 K": 22.8, "600 K": 38.9, "1000 K": 51.4}, "isochoric_heat_capacity_J_per_K_mol_atoms": {"50 K": 2.4, "100 K": 9.7, "200 K": 18.6, "298 K": 21.7, "600 K": 24.1, "1000 K": 24.6}, "isochoric_specific_heat_at_298_K_J_per_g_K": 0.63, "mean_on_site_force_constant_N_per_m": {"Mn": 179, "Al": 132}, "rms_displacement_along_one_axis_at_298_K_Å": {"Mn": 0.065, "Al": 0.084}, "rms_displacement_along_one_axis_at_0_K_Å": {"Mn": 0.039, "Al": 0.052}, "rms_displacement_by_axis_at_298_K_Å": {"Mn": {"a": 0.066, "b": 0.063, "c": 0.067}, "Al": {"a": 0.084, "b": 0.082, "c": 0.085}}}, "structure": {"cell": {"a": 5.006, "b": 5.099, "c": 8.804, "alpha": 74.72, "beta": 87.98, "gamma": 79.9}, "sites": [["Mn", "2i", 0.3235, 0.8635, 0.5969], ["Mn", "2i", 0.3373, 0.6107, 0.1287], ["Al", "1a", 0, 0, 0], ["Al", "2i", 0.0659, 0.8441, 0.318], ["Al", "2i", 0.154, 0.5411, 0.8735], ["Al", "2i", 0.1602, 0.3003, 0.3778], ["Al", "2i", 0.4142, 0.3419, 0.6313], ["Al", "2i", 0.4763, 0.1054, 0.1274]], "relaxed_in": "r²SCAN", "starting_structure": "a measured one from the Crystallography Open Database"}, "ground_state": {"method": "r²SCAN", "program": "dft", "energy_above_hull_meV_per_atom": 9, "magnetic_order": "ferrimagnetic"}, "notes_on_the_results": {"notes": ["The zone's boundary is listed only where a wave doubles the cell. The softest mode there has 97% of its kinetic energy on Al. Al moves furthest.", "The spectrum has no gap wider than 6 cm⁻¹."]}, "run_times": {"this_property": ["r²SCAN single point, 242 runs (spin-polarised): from 22 s (15 atoms, 256 k-points) to 6.0 min (30 atoms, 320 k-points) on 16 vCPUs, summing to 6.0 h.", "phonopy, phonon spectrum and thermal properties from given force constants (15 atoms): 3 s on 4 vCPUs (AMD EPYC).", "phonopy, phonon density of states from given force constants (15 atoms): 1 s on 4 vCPUs (AMD EPYC).", "phonopy, phonon dispersion from given force constants (15 atoms): 1 s on 4 vCPUs (AMD EPYC).", "Together these used 96 vCPU-hours."]}}